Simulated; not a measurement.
{"formula": "KGdTe2O8", "space_group": "Cmcm", "property": "electric field gradients and quadrupole couplings", "method": {"name": "r²SCAN", "program": "dft", "known_error": "In our tests on 74 crystals, none a known magnet or with a U, 83 quadrupole couplings lay typically 10% from the measured ones, but small ones can be far off, and in four salts with nearly degenerate d orbitals Fe's Mössbauer splittings were mostly 1.6 to 3 times too large."}, "notes": ["The gradients are for atoms at rest. Vzz is the tensor's principal value of largest size. A coupling is the size of eQVzz/h, for the isotope's tabulated quadrupole moment Q (Stone, IAEA, INDC(NDS)-0833, 2021). A site's number counts its element's sites in the structure's order.", "Spin–orbit coupling is left out, which can move the gradients at and beside Gd and Te. In our tests it moved some heavy elements' by next to nothing, and Bi's in Bi₂Se₃ by over half.", "The gradient at Gd is less sure than the known error says: in our tests on three metals, Gd's was 0.4 to 1.6 times the measured one.", "The gradients are those of the magnetic state, whose order, uneven filling of the orbitals or slight distortion can give a site a gradient or an asymmetry that the structure's symmetry forbids. Where it makes a site's atoms differ, the largest is given. An NQR line leaves out the hyperfine field of that order, which would split it.", "The remaining notes are on the crystal's structure and ground state.", "The gap in r²SCAN is typically 20 to 30% too narrow, by our tests.", "r²SCAN can choose the wrong magnetic order, or give one to a crystal that really has none."], "caution": "Some of these results are doubtful; see the notes after them.", "values": {"sites": {"K": {"Vzz_1e21_V_per_m2": -2.86, "asymmetry": 0.48, "Vzz_axis": "along c", "isotope": "39K", "quadrupole_coupling_size_MHz": 4.16, "highest_NQR_line_MHz": 2.16}, "Gd": {"Vzz_1e21_V_per_m2": -5.29, "asymmetry": 0.5, "isotope": "155Gd", "quadrupole_coupling_size_MHz": 162, "highest_NQR_line_MHz": 84.5}, "Te": {"Vzz_1e21_V_per_m2": 19.5, "asymmetry": 0.46}, "O1": {"Vzz_1e21_V_per_m2": 10.5, "asymmetry": 0.97, "isotope": "17O", "quadrupole_coupling_size_MHz": 6.49, "highest_NQR_line_MHz": 1.72}, "O2": {"Vzz_1e21_V_per_m2": 12.7, "asymmetry": 0.7, "isotope": "17O", "quadrupole_coupling_size_MHz": 7.89, "highest_NQR_line_MHz": 2.19}, "O3": {"Vzz_1e21_V_per_m2": 14.3, "asymmetry": 0.03, "isotope": "17O", "quadrupole_coupling_size_MHz": 8.88, "highest_NQR_line_MHz": 2.66}}}, "structure": {"cell": {"a": 8.385, "b": 10.349, "c": 7.434}, "sites": [["K", "4c", 0, 0.1731, 0.25], ["Gd", "4c", 0, 0.7727, 0.25], ["Te", "8e", 0.3124, 0, 0], ["O", "8f", 0, 0.383, 0.0374], ["O", "8g", 0.1735, 0.5705, 0.25], ["O", "16h", 0.172, 0.1285, 0.5597]], "relaxed_in": "r²SCAN", "starting_structure": "a guess, made by putting other elements into another crystal's structure, and relaxing or resizing it with learned potentials"}, "ground_state": {"method": "r²SCAN", "program": "dft", "energy_above_hull_meV_per_atom": 0, "magnetic_order": "ferromagnetic", "kind_of_order_is_decided_in_this_method": false}, "notes_on_the_results": {"notes": ["Where the asymmetry is near 1, Vzz's sign and axis say little.", "The remaining notes are on the crystal's structure and ground state.", "The magnetic order is undecided, since the lowest states are too close to rank with confidence.", "The gap depends on the order: in r²SCAN and on the same k-points, another state, with opposed spins and no net moment, has a gap that is 0.06 eV wider."]}, "run_times": {"this_property": ["r²SCAN single point with electric field gradients (24 atoms, 128 k-points, spin-polarised): 48 s on 16 vCPUs (Intel Xeon)."]}}